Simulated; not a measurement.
{"formula": "InSbSe", "space_group": "Cm", "property": "Seebeck coefficient against doping and temperature", "of": {"carriers": "electrons"}, "method": {"name": "Boltzmann equation at a constant relaxation time, on HSE06's bands with spin–orbit coupling, as our own script fitted them to its levels and r²SCAN's", "program": "The DFT code and BoltzTraP2 26.3.1", "known_error": "In our only tests with gaps over 1 eV in r²SCAN, on three oxides and TiCoSb, whose gaps reach 2.2 eV, it fell short of all 14 measured coefficients, typically by a third."}, "notes": ["BoltzTraP2 interpolated the bands from 465 k-points that symmetry leaves distinct, and misses further points near the edges by about 1 meV.", "Each mass is that of one parabolic band with as many electrons and the same conductivity or Seebeck coefficient.", "The values without an axis are for grains of all orientations side by side. In so low a symmetry the axes are the conductivity's principal ones, which are found anew at each doping and temperature.", "While one sign of carrier conducts, the coefficient depends on how the relaxation time changes with energy, and not on its length. The second set of values has scattering in proportion to the density of states, which in doped crystals missed measurements by more, nearly always falling short, and sometimes had the wrong sign.", "Doping only moves the Fermi level in the static crystal's bands, which is crude at 10²¹ per cm³. Phonon drag and polarons are left out, and whether the crystal can be so doped or so heated isn't calculated.", "The remaining notes are on the crystal's structure and ground state.", "The gap in r²SCAN+rVV10 is typically 20 to 30% too narrow, by our tests."], "caution": "Some of these results are doubtful; see the notes after them.", "structure": {"cell": {"a": 15.952, "b": 4.063, "c": 6.801, "beta": 114.14}, "sites": [["In", "2a", 0, 0, 0], ["In", "2a", 0.4903, 0, 0.4518], ["Sb", "2a", 0.1882, 0, 0.2714], ["Sb", "2a", 0.6816, 0, 0.5589], ["Se", "2a", 0.4206, 0, 0.7426], ["Se", "2a", 0.8943, 0, 0.2162]], "relaxed_in": "r²SCAN+rVV10", "starting_structure": "a calculated one from the Alexandria database"}, "values": {"net_doping_per_cm3": [1e+18, 1e+19, 1e+20, 1e+21], "seebeck_coefficient_microvolt_per_K": {"300 K": [-329, -147, -46, null], "600 K": [-423, -233, -107, null], "900 K": [-505, -314, -171, null]}, "seebeck_coefficient_with_scattering_by_density_of_states_microvolt_per_K": {"300 K": [-282, -107, -1, null], "600 K": [-364, -173, -18, null], "900 K": [-416, -221, -51, null]}, "seebeck_coefficient_by_axis_microvolt_per_K": {"best conducting": {"300 K": [-325, -144, -45, null], "600 K": [-419, -229, -101, null], "900 K": [-496, -304, -157, null]}, "second": {"300 K": [-330, -147, -48, null], "600 K": [-426, -236, -118, null], "900 K": [-518, -327, -191, null]}, "third": {"300 K": [-333, -150, -44, null], "600 K": [-426, -235, -102, null], "900 K": [-504, -311, -165, null]}}, "conductivity_over_relaxation_time_1e18_per_ohm_m_s": {"300 K": [0.097, 0.96, 8.1, null], "600 K": [0.092, 0.9, 7.6, null], "900 K": [0.082, 0.81, 6.9, null]}, "conductivity_over_relaxation_time_by_axis_1e18_per_ohm_m_s": {"best conducting": {"300 K": [0.12, 1.2, 9.6, null], "600 K": [0.11, 1.1, 8.9, null], "900 K": [0.097, 0.95, 7.9, null]}, "second": {"300 K": [0.096, 0.96, 8.1, null], "600 K": [0.092, 0.91, 7.9, null], "900 K": [0.085, 0.84, 7.6, null]}, "third": {"300 K": [0.073, 0.74, 6.5, null], "600 K": [0.072, 0.71, 6.0, null], "900 K": [0.064, 0.63, 5.4, null]}}, "undoped_seebeck_coefficient_microvolt_per_K": {"900 K": -393}, "undoped_seebeck_coefficient_with_scattering_by_density_of_states_microvolt_per_K": {"900 K": -772}, "undoped_seebeck_coefficient_by_axis_microvolt_per_K": {"best conducting": {"900 K": -306}, "second": {"900 K": -613}, "third": {"900 K": -286}}, "undoped_conductivity_over_relaxation_time_1e18_per_ohm_m_s": {"900 K": 0.00065}, "undoped_conductivity_over_relaxation_time_by_axis_1e18_per_ohm_m_s": {"best conducting": {"900 K": 0.00081}, "second": {"900 K": 0.00058}, "third": {"900 K": 0.00055}}, "undoped_carriers_of_each_sign_per_cm3": {"900 K": 5700000000000000.0}, "fermi_level_above_the_conduction_band_bottom_eV": {"300 K": [-0.03, 0.05, 0.25, null], "600 K": [-0.12, 0.01, 0.23, null], "900 K": [-0.24, -0.06, 0.18, null]}, "conductivity_mass_in_electron_masses": {"300 K": [0.29, 0.29, 0.35, null], "600 K": [0.31, 0.31, 0.37, null], "900 K": [0.34, 0.35, 0.41, null]}, "seebeck_mass_in_electron_masses": {"300 K": [0.28, 0.27, 0.33, null], "600 K": [0.29, 0.29, 0.42, null], "900 K": [0.37, 0.38, 0.54, null]}, "highest_power_factor_over_relaxation_time_1e10_W_per_m_K2_s": {"300 K": 8.7, "600 K": 29, "900 K": 48}, "doping_at_that_power_factor_per_cm3": {"300 K": 7e+20, "600 K": 8e+20, "900 K": 9e+20}, "seebeck_coefficient_at_that_power_factor_microvolt_per_K": {"300 K": -47, "600 K": -82, "900 K": -104}, "with_a_coefficient_of_at_least_100_microvolt_per_K": {"highest_power_factor_over_relaxation_time_1e10_W_per_m_K2_s": {"300 K": 2.1, "600 K": 17}, "doping_at_that_power_factor_per_cm3": {"300 K": 1e+19, "600 K": 3e+20}, "seebeck_coefficient_at_that_power_factor_microvolt_per_K": {"300 K": -131, "600 K": -100}}, "gap_of_these_bands_eV": 1.44}, "ground_state": {"method": "r²SCAN+rVV10", "program": "dft", "energy_above_hull_meV_per_atom": 29, "magnetic_order": "none"}, "notes_on_the_results": {"notes": ["The bands are r²SCAN's, corrected by a fit to HSE06's own levels at 52 k-points. Near the edges the fit misses a point that is left out of it by about 3 meV, on average.", "The bands have a gap of 1.44 eV, against a gap of 1.18 eV in r²SCAN with spin–orbit coupling.", "Within 0.3 eV of their bottom, the conduction bands have minima at Γ (one valley).", "The undoped values hang on the gap, and the coefficient above all on the assumption that electrons and holes have the same relaxation time. At 900 K they hold only for a perfect crystal, since a real one's defects can outnumber so few carriers. At 300 and 600 K the gap is too wide for the sums to give them.", "A null Seebeck coefficient at one doping is where the Fermi level would lie over 0.5 eV beyond the gap, which wasn't calculated.", "The highest power factor is sought among the dopings of 10¹⁷ to 10²¹ per cm³ that give the coefficient the carriers' own sign, and leave the Fermi level within 0.5 eV of the gap. At 300 and 600 K it is still rising at one of those limits. At 300 and 600 K its coefficient is under 100 μV/K in size, so the carriers' own conduction of heat would leave a poor thermoelectric."]}, "run_times": {"this_property": ["r²SCAN single point, 2 runs (6 atoms): 10 s (48 k-points) and 21 s (192 k-points) on 4 vCPUs (AMD EPYC).", "r²SCAN single point with band energies, 3 runs (6 atoms, 48 k-points): from 8 s (bands at 17 k-points) to 13 s (bands at 91 k-points) on 4 vCPUs (AMD EPYC), summing to 30 s.", "r²SCAN+SOC single point with band energies, 5 runs (6 atoms, 48 k-points): from 18 s (bands at 60 k-points) to 32 s (bands at 107 k-points) on 16 vCPUs (AMD EPYC), summing to 2.1 min.", "r²SCAN+SOC single point with band energies, 5 runs (6 atoms, 48 k-points): from 20 s (bands at 4 k-points) to 26 s (bands at 9 k-points) on 4 vCPUs (AMD EPYC), summing to 1.8 min.", "Gaussian-process model of a hybrid's correction to the bands, 3 runs: 2 s each on 4 vCPUs (AMD EPYC), summing to 6 s.", "HSE06+SOC single point with band energies, 2 runs (6 atoms, 20 k-points, light settings): 2.0 min (bands at 19 k-points) and 2.4 min (bands at 24 k-points) on 16 vCPUs (AMD EPYC).", "BoltzTraP2, band interpolation and Boltzmann transport (6 atoms, 12 bands, 465 irreducible k-points): 24 s on 4 vCPUs (AMD EPYC).", "BoltzTraP2, band interpolation and search for valleys (6 atoms, 12 bands, 465 irreducible k-points): 17 s on 4 vCPUs (AMD EPYC).", "Together these used 2.0 vCPU-hours."]}}